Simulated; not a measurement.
{"material": "amorphous SiO₂/largely crystalline HfO₂ with an oxide layer of 75% Mg and 25% Ta", "family": "dipole layers between amorphous silica and largely crystalline hafnia", "design": {"dopant": "Mg", "codopant": "Ta", "share": 25}, "added_cations_1e14_per_cm2": {"Mg": 5.44, "Ta": 1.81}, "method": "Learned potentials made this structure. NEP89 quenched the two films, and PET-MAD relaxed them, and then, with every mass set to 25 u, melted the middle of the stack at 5000 K, held it at 3200 K for 4.5 ps, cooled it to 1400 K in 9 ps and then to 100 K, and relaxed it. r²SCAN at 500 eV (PAW, Γ point, dipole correction) then relaxed it for up to 12 steps, towards 0.12 eV/Å. Atoms tagged 0 stayed where the potentials put them, and those tagged 2 moved as one body. The undoped stacks' and crystalline oxides' values were calculated beforehand in the DFT code, with the same PAW files. A threshold shift is the vacuum step of a blank, which is the same stack with a layer of HfO₂, less this stack's.", "check_against_measurements": "This method missed its check: for six elements, differences between mean shifts were 0.32 V off, where 0.25 was allowed and predicting no change gives 0.44. That supports a large change's direction, and not its size. The other quantities are unchecked.", "limits": "There is no silicon channel, gate metal or fixed charge, and the layer was put at the interface by hand. The potentials have no explicit long-range electrostatics. PET-MAD's energies favour large dipoles more than r²SCAN's do, so it probably exaggerates differences between layers. The slab's free faces can set its gap. The melt's height is fixed by an assumed volume for each oxide, which the added thickness mostly repeats.", "note": "This is one small glass. Its step scatters from glass to glass by 0.6 to 1.2 V, depending on the layer, so only the mean of many is a prediction. A state's shares are as the DFT code divides it among the atoms, and another division would give other shares.", "zero_of_the_shifts": "The blank only adds HfO₂ to HfO₂, which should shift nothing, yet its vacuum step lies 0.26 ± 0.05 V from that of the stack with no layer, for an unknown cause. So the zero of these shifts is unsure by about that much, and those from the blank were mostly more negative than the measured ones.", "threshold_shift_of_all_cells_V": {"mean": -0.267, "standard_error": 0.081, "cells": 128, "mean_from_the_stack_with_no_layer": -0.003}, "r2SCAN": {"vacuum_step_hafnia_less_silica_eV": 0.158, "slab_gap_eV": 3.587, "highest_filled_state_shares": {"Si": 0.0, "O": 0.94, "Hf": 0.05, "Mg": 0.01, "Ta": 0.0}, "lowest_empty_state_shares": {"Si": 0.04, "O": 0.35, "Hf": 0.0, "Mg": 0.0, "Ta": 0.61}, "threshold_shift_V": -2.133, "largest_force_left_eV_per_angstrom": 0.061, "dopants": {"Mg": {"effective_coordination_number": 4.91, "oxygen_bond_angstrom": 2.052, "share_of_its_oxygens_on_Si": 0.32, "share_of_its_oxygens_on_Hf": 0.8}, "Ta": {"effective_coordination_number": 4.88, "oxygen_bond_angstrom": 1.928, "share_of_its_oxygens_on_Si": 0.55, "share_of_its_oxygens_on_Hf": 0.36}}, "Si_O_Si_bridges": 42, "oxygens_on_one_Si": 12, "O_O_bonds": 0}, "structure_from_the_learned_potentials": {"cell_angstrom": [10.5, 10.5, 29.0], "elements": "Si Si O O O Si O Si Si O O Si O O Si O O O O O O Si O O Si Si Si Si O O O Si O O O O Si O Si O O O O O Si O O O Si O O Si O Si O O Si O O O Si O Si O O O O O Si O Si O O O O Hf O Hf O Hf O O Hf O Hf Hf O O Hf O O O Hf O Hf O Hf O O O Hf O Hf O Hf Hf O Hf O O O O O O O O O O O O Hf O O O O Hf Hf O O Hf O O O Hf Hf Hf O Hf O O Hf O O O O O Mg O O O O O Mg Mg Mg Ta Ta O O Mg Mg O O", "tags": "0110110001000111101101101011110110011101111111001001001110100000110001002121111122221222211212122111112211122121112121212212121212222122211122111111111111111111111", "positions_angstrom": [[5.265, 9.789, 6.533], [7.54, 5.761, 9.593], [1.256, 7.863, 13.215], [4.364, 3.748, 6.938], [8.658, 5.32, 10.725], [0.173, 6.802, 12.803], [2.082, 4.79, 7.588], [4.171, 7.804, 8.546], [0.012, 1.104, 7.26], [5.924, 8.023, 12.627], [4.382, 6.175, 8.266], [0.307, 8.926, 6.268], [2.952, 1.602, 7.743], [1.462, 1.572, 12.469], [9.608, 9.084, 11.456], [0.697, 3.427, 14.194], [6.577, 1.995, 13.612], [5.263, 8.869, 7.91], [0.048, 3.572, 11.561], [9.368, 7.758, 12.424], [6.665, 4.502, 9.058], [5.217, 7.187, 11.395], [1.812, 2.937, 9.46], [0.81, 10.486, 6.371], [1.866, 0.198, 11.73], [8.231, 9.89, 6.505], [2.563, 8.629, 13.742], [6.302, 8.297, 14.311], [2.097, 5.92, 15.359], [2.847, 9.824, 12.665], [0.596, 0.721, 8.758], [7.455, 3.112, 12.618], [2.464, 4.081, 12.325], [3.448, 6.298, 5.897], [4.139, 8.991, 5.607], [6.962, 9.79, 14.255], [5.264, 2.537, 14.574], [6.997, 2.843, 11.072], [2.056, 1.378, 9.076], [10.128, 5.88, 13.98], [9.256, 8.424, 10.045], [5.343, 8.33, 15.633], [6.618, 6.653, 10.64], [7.37, 4.576, 13.182], [10.23, 4.836, 10.654], [4.69, 3.707, 13.575], [1.498, 8.148, 5.477], [10.365, 4.466, 9.064], [1.16, 3.166, 12.693], [6.758, 9.815, 5.846], [2.825, 8.132, 7.688], [5.906, 3.366, 9.994], [8.307, 6.558, 8.358], [2.994, 7.885, 6.08], [4.345, 7.911, 10.192], [2.64, 0.541, 10.325], [4.038, 4.371, 12.246], [8.932, 0.849, 6.897], [8.596, 10.16, 12.092], [9.318, 9.075, 5.579], [3.603, 5.219, 7.158], [0.397, 2.699, 7.149], [4.455, 2.186, 7.544], [5.073, 0.924, 6.707], [4.616, 3.756, 10.864], [0.527, 6.082, 11.364], [5.297, 2.321, 8.943], [10.45, 8.149, 7.686], [1.056, 3.74, 8.258], [4.412, 5.938, 12.021], [9.045, 8.014, 8.516], [8.076, 9.159, 7.938], [2.046, 5.649, 23.463], [3.72, 7.577, 13.877], [9.041, 5.648, 23.46], [8.893, 8.496, 17.789], [5.6, 6.996, 19.304], [3.854, 5.919, 19.317], [9.464, 8.493, 15.988], [7.122, 0.433, 19.37], [9.035, 2.839, 23.519], [2.04, 0.398, 23.469], [0.292, 1.69, 23.097], [0.296, 0.436, 21.514], [7.378, 5.506, 15.95], [9.048, 9.528, 22.0], [9.046, 0.4, 23.471], [0.292, 3.163, 21.711], [3.794, 6.938, 23.095], [5.852, 2.923, 16.0], [5.462, 9.724, 19.873], [5.543, 8.088, 23.522], [7.295, 5.9, 19.33], [5.539, 0.398, 23.456], [0.414, 0.435, 19.369], [7.301, 0.431, 21.513], [2.044, 4.276, 21.992], [0.166, 6.06, 17.377], [2.01, 6.926, 19.532], [2.133, 1.655, 19.664], [5.598, 3.136, 18.107], [3.76, 9.761, 17.744], [9.039, 4.274, 21.994], [7.279, 5.685, 21.513], [0.242, 5.968, 19.433], [3.816, 0.5, 19.414], [3.751, 1.841, 17.618], [5.536, 4.278, 21.996], [2.046, 2.84, 23.52], [2.241, 9.265, 15.211], [2.043, 8.091, 23.521], [10.474, 2.12, 18.355], [2.116, 9.714, 19.91], [9.079, 4.255, 16.039], [7.298, 8.409, 21.71], [9.093, 4.555, 19.743], [5.539, 5.646, 23.474], [9.032, 10.116, 19.771], [3.781, 0.429, 21.508], [1.159, 3.677, 16.625], [5.544, 9.52, 21.992], [5.536, 2.838, 23.52], [9.086, 7.171, 19.454], [3.794, 8.405, 21.703], [7.458, 2.018, 18.244], [3.788, 1.689, 23.089], [3.272, 0.407, 16.135], [3.79, 3.153, 21.695], [5.408, 1.742, 19.581], [7.293, 6.938, 23.097], [0.296, 8.409, 21.7], [0.298, 5.686, 21.508], [7.286, 3.158, 21.701], [2.1, 3.081, 18.276], [0.296, 6.942, 23.091], [2.045, 9.526, 21.994], [3.798, 5.682, 21.511], [3.94, 6.69, 15.7], [8.793, 2.243, 12.859], [3.68, 7.192, 17.604], [7.289, 1.692, 23.091], [9.048, 8.088, 23.523], [1.797, 4.414, 19.76], [5.608, 4.494, 19.855], [9.556, 0.65, 14.931], [1.46, 0.976, 16.288], [5.46, 8.492, 17.92], [3.79, 4.354, 18.032], [5.423, 5.483, 15.708], [7.343, 7.049, 14.472], [0.418, 9.429, 17.961], [7.584, 6.897, 17.377], [0.368, 9.78, 15.926], [0.148, 2.237, 15.647], [7.802, 6.383, 12.658], [0.433, 5.165, 15.718], [8.217, 0.597, 13.689], [7.186, 9.575, 17.878], [4.227, 1.32, 14.671], [8.878, 3.34, 18.099], [2.225, 8.468, 18.368], [7.111, 4.536, 17.811], [0.554, 9.778, 11.415]]}, "structure_after_r2SCAN": {"cell_angstrom": [10.5, 10.5, 29.0], "elements": "Si Si O O O Si O Si Si O O Si O O Si O O O O O O Si O O Si Si Si Si O O O Si O O O O Si O Si O O O O O Si O O O Si O O Si O Si O O Si O O O Si O Si O O O O O Si O Si O O O O Hf O Hf O Hf O O Hf O Hf Hf O O Hf O O O Hf O Hf O Hf O O O Hf O Hf O Hf Hf O Hf O O O O O O O O O O O O Hf O O O O Hf Hf O O Hf O O O Hf Hf Hf O Hf O O Hf O O O O O Mg O O O O O Mg Mg Mg Ta Ta O O Mg Mg O O", "tags": "0110110001000111101101101011110110011101111111001001001110100000110001002121111122221222211212122111112211122121112121212212121212222122211122111111111111111111111", "positions_angstrom": [[5.265, 9.789, 6.533], [7.512, 5.784, 9.589], [1.128, 7.918, 13.05], [4.364, 3.748, 6.938], [8.61, 5.303, 10.745], [0.111, 6.816, 12.636], [2.082, 4.79, 7.588], [4.171, 7.804, 8.546], [0.012, 1.104, 7.26], [5.782, 8.177, 12.528], [4.382, 6.175, 8.266], [0.307, 8.926, 6.268], [2.952, 1.602, 7.743], [1.534, 1.652, 12.405], [9.556, 9.125, 11.421], [0.643, 3.399, 14.165], [6.552, 1.843, 13.493], [5.263, 8.869, 7.91], [0.014, 3.602, 11.558], [9.296, 7.762, 12.315], [6.665, 4.502, 9.058], [5.217, 7.219, 11.354], [1.802, 2.933, 9.459], [0.81, 10.486, 6.371], [1.836, 0.246, 11.694], [8.231, 9.89, 6.505], [2.48, 8.585, 13.568], [6.206, 8.216, 14.179], [1.836, 5.909, 15.101], [2.804, 9.841, 12.598], [0.596, 0.721, 8.758], [7.44, 3.013, 12.615], [2.408, 4.207, 12.316], [3.448, 6.298, 5.897], [4.139, 8.991, 5.607], [6.954, 9.676, 14.25], [5.225, 2.433, 14.366], [6.868, 2.94, 11.102], [2.056, 1.378, 9.076], [9.941, 5.792, 13.669], [9.324, 8.467, 9.996], [5.138, 8.258, 15.414], [6.597, 6.742, 10.536], [7.36, 4.418, 13.354], [10.198, 4.842, 10.626], [4.68, 3.528, 13.298], [1.498, 8.148, 5.477], [10.365, 4.466, 9.064], [1.148, 3.21, 12.671], [6.758, 9.815, 5.846], [2.825, 8.132, 7.688], [5.829, 3.418, 9.968], [8.307, 6.558, 8.358], [2.994, 7.885, 6.08], [4.276, 7.909, 10.178], [2.643, 0.524, 10.297], [3.992, 4.376, 12.114], [8.932, 0.849, 6.897], [8.449, 10.128, 11.984], [9.318, 9.075, 5.579], [3.603, 5.219, 7.158], [0.397, 2.699, 7.149], [4.455, 2.186, 7.544], [5.073, 0.924, 6.707], [4.437, 3.812, 10.662], [0.518, 6.125, 11.204], [5.297, 2.321, 8.943], [10.45, 8.149, 7.686], [1.056, 3.74, 8.258], [4.574, 5.876, 11.975], [9.045, 8.014, 8.516], [8.076, 9.159, 7.938], [1.896, 5.409, 23.137], [3.556, 7.454, 13.585], [8.892, 5.409, 23.134], [8.821, 8.086, 17.271], [5.475, 6.741, 18.975], [3.701, 5.702, 19.021], [9.392, 8.396, 15.49], [7.023, 0.121, 19.036], [8.885, 2.599, 23.193], [1.89, 0.158, 23.143], [0.143, 1.45, 22.771], [0.146, 0.197, 21.188], [7.049, 5.063, 15.629], [8.898, 9.288, 21.674], [8.896, 0.16, 23.145], [0.142, 2.923, 21.385], [3.644, 6.698, 22.77], [5.875, 2.99, 15.711], [5.331, 9.462, 19.519], [5.393, 7.848, 23.197], [7.191, 5.706, 19.015], [5.389, 0.158, 23.13], [0.252, 0.204, 19.03], [7.151, 0.191, 21.187], [1.894, 4.036, 21.666], [-0.167, 6.196, 17.056], [1.828, 6.69, 19.213], [1.973, 1.433, 19.292], [5.482, 2.896, 17.944], [3.618, 9.575, 17.471], [8.889, 4.034, 21.668], [7.13, 5.445, 21.187], [0.08, 5.732, 19.132], [3.692, 0.286, 19.138], [3.76, 1.663, 17.356], [5.386, 4.038, 21.67], [1.896, 2.601, 23.194], [2.166, 9.133, 15.066], [1.894, 7.851, 23.196], [10.248, 1.82, 17.899], [1.964, 9.498, 19.586], [8.956, 4.038, 15.792], [7.148, 8.169, 21.385], [8.97, 4.305, 19.414], [5.389, 5.406, 23.148], [8.908, 9.933, 19.506], [3.632, 0.189, 21.182], [0.932, 3.792, 16.612], [5.394, 9.28, 21.666], [5.386, 2.599, 23.194], [8.925, 6.935, 19.174], [3.645, 8.165, 21.377], [7.277, 1.721, 17.89], [3.638, 1.449, 22.763], [3.223, 0.266, 15.909], [3.641, 2.913, 21.369], [5.31, 1.49, 19.378], [7.143, 6.698, 22.772], [0.146, 8.169, 21.375], [0.148, 5.446, 21.182], [7.136, 2.919, 21.375], [2.05, 2.883, 17.958], [0.146, 6.702, 22.765], [1.895, 9.287, 21.668], [3.648, 5.442, 21.186], [3.71, 6.624, 15.441], [8.77, 2.145, 12.758], [3.519, 7.022, 17.367], [7.139, 1.452, 22.766], [8.899, 7.849, 23.197], [1.685, 4.178, 19.45], [5.445, 4.251, 19.555], [9.504, 0.617, 14.85], [1.465, 0.983, 16.069], [5.323, 8.289, 17.666], [3.677, 4.154, 17.723], [5.113, 5.38, 15.388], [7.127, 6.884, 14.303], [0.265, 9.204, 17.622], [7.477, 6.554, 16.982], [0.275, 9.727, 15.685], [-0.027, 2.207, 15.682], [8.021, 6.164, 12.768], [0.19, 5.13, 15.513], [8.151, 0.493, 13.638], [7.146, 9.228, 17.57], [4.241, 1.201, 14.511], [8.686, 3.076, 17.834], [2.052, 8.257, 18.067], [6.978, 4.276, 17.563], [0.461, 9.912, 11.433]]}, "run_times": ["melt and quench of 2 cells with the learned potential PET-MAD, 64 runs (163 atoms): 2,509 to 5,820 s each on 4 vCPUs (AMD EPYC, Intel Xeon).", "r²SCAN relaxation, 128 runs (163 atoms): 96 to 949 s each on 16 vCPUs (AMD EPYC, Intel Xeon).", "HSE06 single point, 4 runs (163 atoms): 372 to 1,101 s each on 16 vCPUs (AMD EPYC, Intel Xeon)."]}